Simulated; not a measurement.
{"material": "CrGe on AlGaSb₂(001)", "family": "semiconductors under one contact", "design": {"semiconductor": "AlGaSb2", "face": "(001)", "contact": "CrGe"}, "method": "Our DFT code. The contact is strained by up to 7% to fit the semiconductor's face, in up to eight orientations. For each, the learned potential PET-MAD searches where the two crystals end and how their outer atoms lie. Cells are ranked by its interface energy plus its energy for straining 1 nm of the contact. The lowest four, of those within 0.4 J/m² of the lowest, are relaxed in r²SCAN with PAW at 480 eV. Each alternates semiconductor and contact, with no vacuum and two interfaces, which are searched separately. Unless the face is polar, its barrier is the mean of the two. The electrostatic potential in the semiconductor's middle places the bulk's HSE06 band edges against r²SCAN's Fermi level, and the result is the mean over the cells. A cell's k-mesh is shifted to leave out the zone's centre and its other high-symmetry points, so that r²SCAN's narrow gap holds the Fermi level back less. VASP supplied the edges' small steps from the k-mesh to the true extrema, and the valence edge's rise by spin–orbit coupling.", "check_against_measurements": {"summary": "The calculated electron barriers were compared with 84 published values, for cleanly laid metals and a few silicides on 16 semiconductors, and their difference between two semiconductors under one contact was 0.42 eV off (root mean square), or 0.38 eV without two partly finished cases. Diamond, SiC, GaN and ZnO were then set aside, as their barriers had been 0.6 to 1.2 eV off in separate checks of changing the contact, and on the other eleven it was 0.30 eV off, against 0.58 eV for predicting none, with barriers that were 0.16 eV too low on average, and nearly 0.4 eV on ZnS, ZnTe and CdTe. The difference between two contacts on one III–V crystal was worse than predicting none, and so was that between two nitrides or other such compounds on Si or Ge. On Ge, counting a later comparison, six of the seven contacts that were calculated under 0.35 eV measure 0.49 to 0.60. The ordered alloys, InAs, GaSb, AlSb, AlP, BP, BAs, BeTe, CdSe, the polar faces of CdS, compound contacts on any of these but Si and Ge, hole barriers, interface energies and the effect of changing the face are unchecked.", "properties": {"electron barrier": {"bar": "missed, with an error in a change of 0.42 eV, against a bar of 0.40 and 1.50 for predicting no change, once two partly finished cases are counted", "least_change_taken_as_resolved": "0.45 eV"}}, "failed": {"a barrier's change between two contacts on one III–V crystal": "an error in a change of 0.22 eV, against a bar of 0.40 and 0.17 for predicting no change", "a barrier's change between two nitrides or other such compounds on Si or Ge": "an error in a change of 0.36 eV, against a bar of 0.40 and 0.26 for predicting no change"}}, "no_result": "2 of its 2 cells gave no result, as their electrons didn't reach self-consistency, their distances or energies were impossible, or their runs were lost.", "run_times": ["structure search with the learned potential PET-MAD, 2 runs (170 to 186 atoms): 1,201 to 1,223 s each on 16 vCPUs (AMD EPYC)."]}